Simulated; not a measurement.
{"formula": "Y4ZnAl3", "space_group": "P4/mmm", "property": "electric field gradients and quadrupole couplings", "method": {"name": "r²SCAN", "program": "dft", "known_error": "In our tests on 74 crystals, 83 quadrupole couplings of various elements lay typically 10% from the measured ones, and within 25% four times in five, though small ones can be far off."}, "notes": ["The gradients are for atoms at rest. Vzz is the tensor's principal value of largest size. A coupling is the size of eQVzz/h, for the isotope's tabulated quadrupole moment Q (Stone, IAEA, INDC(NDS)-0833, 2021). A site's number counts its element's sites in the structure's order."], "caution": "Some of these results are doubtful; see the notes after them.", "structure": {"cell": {"a": 3.563, "c": 14.639}, "sites": [["Y", "2g", 0, 0, 0.1204], ["Y", "2g", 0, 0, 0.3735], ["Zn", "1c", 0.5, 0.5, 0], ["Al", "1d", 0.5, 0.5, 0.5], ["Al", "2h", 0.5, 0.5, 0.2459]], "relaxed_in": "r²SCAN", "starting_structure": "a calculated one from the Alexandria database"}, "values": {"sites": {"Y1": {"Vzz_1e21_V_per_m2": 0.33, "asymmetry": 0.0}, "Y2": {"Vzz_1e21_V_per_m2": -0.64, "asymmetry": 0.0}, "Zn": {"Vzz_1e21_V_per_m2": 1.53, "asymmetry": 0.0, "isotope": "67Zn", "quadrupole_coupling_size_MHz": 4.53, "highest_NQR_line_MHz": 1.36}, "Al1": {"Vzz_1e21_V_per_m2": -0.45, "asymmetry": 0.0, "Vzz_axis": "along c", "isotope": "27Al", "quadrupole_coupling_size_MHz": 1.6, "highest_NQR_line_MHz": 0.48}, "Al2": {"Vzz_1e21_V_per_m2": -0.67, "asymmetry": 0.0, "Vzz_axis": "along c", "isotope": "27Al", "quadrupole_coupling_size_MHz": 2.37, "highest_NQR_line_MHz": 0.712}}}, "ground_state": {"method": "r²SCAN", "program": "dft", "energy_above_hull_meV_per_atom": 22, "magnetic_order": "none"}, "notes_on_the_results": {"notes": ["By Löwdin's projections, Al1's p orbital along the axis of Vzz holds 0.80 electrons, and the two across it 0.76 each on average; Al2's p orbital along the axis of Vzz holds 0.86 electrons, and the two across it 0.78 each on average. These counts move charge from anions to cations, so they compare only between sites with like neighbours, and to about 0.03 electron. In our tests an imbalance of under 0.2 electron followed the gradient poorly.", "At Y1, Y2 and Zn, a coarser mesh of k-points may change the gradient by up to a quarter, or by 0.04 × 10²¹ V/m² where it is small."]}, "run_times": {"this_property": ["r²SCAN single point with electric field gradients (8 atoms, 2,048 k-points): 9 s on 16 vCPUs (AMD EPYC).", "r²SCAN single point with electric field gradients (8 atoms, 972 k-points): 18 s on 4 vCPUs (AMD EPYC).", "r²SCAN single point (8 atoms, 484 k-points): 14 s on 4 vCPUs (AMD EPYC).", "Together these used 4.5 vCPU-minutes."]}}